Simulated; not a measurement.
{"pair": "Li–Ru", "atomic_numbers": [3, 44], "series": ["Short-range repulsion between Li and another atom", "Short-range repulsion between Ru and another atom"], "about": "The energy of two neutral atoms as they're pushed together, over that of the separate atoms in the same method. It sets how an ion scatters and slows in plasma etching, sputtering and implantation. Each value is that of the lowest electronic state found with the nuclei at rest. A real collision can be too fast to stay in that state, and can eject electrons, and in a solid the neighbours change the last few eV.", "method": "All-electron calculations in PySCF, spin-unrestricted, with scalar relativity (spin-free X2C), Gaussian nuclei, density fitting and no spin–orbit coupling. The basis is Dyall's uncontracted all-electron triple-zeta one, to which we added even-tempered diffuse functions, and d and f functions in its gaps. It has no counterpoise correction. Of the functionals, r²SCAN is the main one, and only ωB97M-V has a term for dispersion.", "search": "At each distance r²SCAN searched the spins and the numbers of filled σ, π, δ and φ orbitals, in the like double-zeta basis, with real orbitals and the symmetry C2v. It moved one electron at a time, tried the neighbouring distances' configurations and orbitals, and tried opposite spins on the two atoms. The other methods ranked up to twelve of its configurations within 2 eV of its lowest, in that basis. Its own lowest few and each of theirs were then run in the triple-zeta basis, where each method gives its lowest. They all start from r²SCAN's orbitals, so they can miss a state that it puts higher or lacks, as where Hartree–Fock would part the two spins further, or slide into another of the same symmetry. No solution's stability was tested, so one may be a saddle point, and too high. For each free atom, up to eight within 2 eV were run in every method. A d-block atom was also run from every high-spin filling of its s and d orbitals, and of their hybrids. Under about 100 eV, Hartree–Fock then made a like search of its own for the pair, and gives the lower of its two results. MP2 and CCSD(T) weren't run on that search's states.", "correlated_methods": "CCSD(T) is unrestricted MP2 in the triple-zeta basis, plus the difference between CCSD(T) and MP2 in the double-zeta one, without its highest empty orbitals. For the pair it's the lowest over the configurations that are lowest in r²SCAN, ωB97M-V or MP2. A run with an amplitude over 0.6 has broken down, and isn't counted, for the pair or for an atom. CCSD(T) also needs the same Hartree–Fock determinant in both bases. So under 100 eV it isn't given where a jump in the difference between their MP2 correlation energies suggests otherwise, as at about 0.2% of points. MP2 and CCSD(T) correlate the outer 29 of the 47 electrons, and are given only at distances where a gap still lies between those and the rest. In MP2 tests of four heavy pairs that freeze shallow shells, that raised the repulsion by up to 4% at 20 to 110 eV, and by up to 16% at a few eV.", "formulas": "ZBL, Kr–C and Molière aren't calculations of this pair. They're the general screened Coulomb formulas that simulators of sputtering and implantation use, with the last two on Firsov's screening length, as in SDTrimSP's manual (Mutzke et al., report IPP 2019-02).", "numerical_checks": "A sample of 89 pairs was searched again, about twice as widely. Atoms with open d shells are the hardest to search, and there is one such atom in 39 of those pairs, and two in 14. Of the sample's 1845 distances, the second search was over 0.05 eV lower at 5 (at worst by 0.08 eV, for Mg–La at 2.2 Å, or 4% of its energy of 2.11 eV), and the first at 4 (at worst by 0.12 eV, for Br–Zr at 2 Å, or 7.1% of its energy of -1.67 eV). At 24 test geometries of 12 pairs, a much finer grid, exact integrals on the same density, and dropping fewer nearly dependent functions each moved r²SCAN's repulsion by at most 0.004 eV, and at most 0.7%.", "lab_check": "This sort of pair hasn't been checked against measurements, which we have only for pairs of noble gases. Pairs of noble gases missed our check against 26 curves of 14 pairs, which were fitted to the scattering of fast beams between 1954 and 1974, and mostly come from one review (Leonas, Sov. Phys. Usp. 15, 266 (1973)). At the middles of those curves, from 0.4 to 78 eV, r²SCAN's closest approach is off by a mean 5.4% (the mark was 5%, the signed mean is +3.7% and the worst 13%), CCSD(T)'s by 5.4% and the ZBL formula's by 9.7%. In its changes between pairs, of a mean 0.61 Å, r²SCAN is off by 21% (the mark was a third), with the right sign in 219 of the 222 over 0.1 Å.", "free_atoms_in_r²SCAN": {"Li": {"spin": 1, "highest_filled_level_eV": -3.26}, "Ru": {"spin": 4, "highest_filled_level_eV": -4.29}}, "energies_eV": [{"distance_Å": 0.1, "r²SCAN": 8970.5, "LDA": 8966.4, "PBE0": 8969.3, "ωB97M-V": 8970.0, "Hartree–Fock": 8973.9, "MP2": 8969.9, "CCSD(T)": 8970.6, "ZBL": 9248.3, "Kr–C": 9165.1, "Molière": 8757.6}, {"distance_Å": 0.125, "r²SCAN": 6181.5, "LDA": 6177.9, "PBE0": 6180.6, "ωB97M-V": 6181.1, "Hartree–Fock": 6184.8, "MP2": 6180.6, "CCSD(T)": 6181.4, "ZBL": 6419.1, "Kr–C": 6335.0, "Molière": 6064.4}, {"distance_Å": 0.15, "r²SCAN": 4472.2, "LDA": 4468.9, "PBE0": 4471.4, "ωB97M-V": 4471.7, "Hartree–Fock": 4475.4, "MP2": 4471.0, "CCSD(T)": 4471.8, "ZBL": 4676.9, "Kr–C": 4606.6, "Molière": 4416.7}, {"distance_Å": 0.2, "r²SCAN": 2618.4, "LDA": 2614.8, "PBE0": 2617.8, "ωB97M-V": 2618.1, "Hartree–Fock": 2622.3, "MP2": 2617.3, "CCSD(T)": 2618.2, "ZBL": 2726.7, "Kr–C": 2690.9, "Molière": 2595.4}, {"distance_Å": 0.25, "r²SCAN": 1700.5, "LDA": 1696.2, "PBE0": 1700.0, "ωB97M-V": 1700.4, "Hartree–Fock": 1705.6, "MP2": 1699.9, "CCSD(T)": 1700.8, "ZBL": 1724.4, "Kr–C": 1713.5, "Molière": 1674.6}, {"distance_Å": 0.3, "r²SCAN": 1158.4, "LDA": 1154.3, "PBE0": 1158.1, "ωB97M-V": 1158.3, "Hartree–Fock": 1163.8, "MP2": 1158.1, "CCSD(T)": 1159.0, "ZBL": 1151.2, "Kr–C": 1153.7, "Molière": 1151.7}, {"distance_Å": 0.35, "r²SCAN": 803.2, "LDA": 799.7, "PBE0": 803.0, "ωB97M-V": 802.9, "Hartree–Fock": 807.7, "MP2": 802.5, "CCSD(T)": 803.3, "ZBL": 799.8, "Kr–C": 807.9, "Molière": 829.1}, {"distance_Å": 0.4, "r²SCAN": 565.9, "LDA": 562.9, "PBE0": 565.8, "ωB97M-V": 565.5, "Hartree–Fock": 569.7, "MP2": 565.1, "CCSD(T)": 565.7, "ZBL": 573.2, "Kr–C": 582.7, "Molière": 617.2}, {"distance_Å": 0.45, "r²SCAN": 406.1, "LDA": 403.4, "PBE0": 406.0, "ωB97M-V": 405.7, "Hartree–Fock": 409.4, "MP2": 405.3, "CCSD(T)": 405.6, "ZBL": 421.2, "Kr–C": 430.0, "Molière": 471.0}, {"distance_Å": 0.5, "r²SCAN": 297.2, "LDA": 294.6, "PBE0": 297.1, "ωB97M-V": 296.8, "Hartree–Fock": 300.3, "MP2": 296.4, "CCSD(T)": 296.7, "ZBL": 316.0, "Kr–C": 323.5, "Molière": 366.3}, {"distance_Å": 0.6, "r²SCAN": 168.2, "LDA": 165.6, "PBE0": 168.1, "ωB97M-V": 167.9, "Hartree–Fock": 171.3, "MP2": 167.5, "CCSD(T)": 167.9, "ZBL": 186.9, "Kr–C": 191.6, "Molière": 230.7}, {"distance_Å": 0.7, "r²SCAN": 100.4, "LDA": 97.86, "PBE0": 100.3, "ωB97M-V": 100.1, "Hartree–Fock": 103.6, "MP2": 99.91, "CCSD(T)": 100.2, "ZBL": 116.4, "Kr–C": 119.1, "Molière": 150.8}, {"distance_Å": 0.8, "r²SCAN": 61.21, "LDA": 58.76, "PBE0": 61.12, "ωB97M-V": 60.92, "Hartree–Fock": 64.47, "MP2": 60.8, "CCSD(T)": 61.13, "ZBL": 75.27, "Kr–C": 76.9, "Molière": 101.0}, {"distance_Å": 0.9, "r²SCAN": 37.35, "LDA": 35.02, "PBE0": 37.25, "ωB97M-V": 37.0, "Hartree–Fock": 40.5, "MP2": 36.93, "CCSD(T)": 37.24, "ZBL": 50.14, "Kr–C": 51.13, "Molière": 68.85}, {"distance_Å": 1.0, "r²SCAN": 22.69, "LDA": 20.5, "PBE0": 22.61, "ωB97M-V": 22.3, "Hartree–Fock": 25.78, "MP2": 22.25, "CCSD(T)": 22.57, "ZBL": 34.19, "Kr–C": 34.8, "Molière": 47.56}, {"distance_Å": 1.1, "r²SCAN": 13.8, "LDA": 11.75, "PBE0": 13.76, "ωB97M-V": 13.39, "Hartree–Fock": 16.88, "MP2": 13.39, "CCSD(T)": 13.67, "ZBL": 23.77, "Kr–C": 24.13, "Molière": 33.2}, {"distance_Å": 1.2, "r²SCAN": 8.497, "LDA": 6.573, "PBE0": 8.494, "ωB97M-V": 8.071, "Hartree–Fock": 11.5, "MP2": 8.317, "CCSD(T)": 8.38, "ZBL": 16.8, "Kr–C": 16.99, "Molière": 23.37}, {"distance_Å": 1.3, "r²SCAN": 5.363, "LDA": 3.566, "PBE0": 5.396, "ωB97M-V": 4.942, "Hartree–Fock": 7.866, "MP2": 5.372, "CCSD(T)": 5.296, "ZBL": 12.05, "Kr–C": 12.1, "Molière": 16.57}, {"distance_Å": 1.4, "r²SCAN": 3.459, "LDA": 1.852, "PBE0": 3.53, "ωB97M-V": 3.101, "Hartree–Fock": 5.507, "MP2": 3.436, "CCSD(T)": 3.464, "ZBL": 8.756, "Kr–C": 8.707, "Molière": 11.82}, {"distance_Å": 1.5, "r²SCAN": 2.077, "LDA": 0.763, "PBE0": 2.225, "ωB97M-V": 1.888, "Hartree–Fock": 3.95, "MP2": 1.992, "CCSD(T)": 2.001, "ZBL": 6.439, "Kr–C": 6.314, "Molière": 8.471}, {"distance_Å": 1.6, "r²SCAN": 1.111, "LDA": -0.088, "PBE0": 1.268, "ωB97M-V": 0.956, "Hartree–Fock": 2.866, "MP2": 1.064, "CCSD(T)": 0.986, "ZBL": 4.787, "Kr–C": 4.608, "Molière": 6.099}, {"distance_Å": 1.8, "r²SCAN": -0.187, "LDA": -1.021, "PBE0": 0.016, "ωB97M-V": -0.269, "Hartree–Fock": 1.478, "MP2": -0.124, "CCSD(T)": -0.381, "ZBL": 2.728, "Kr–C": 2.494, "Molière": 3.198}, {"distance_Å": 2.0, "r²SCAN": -1.013, "LDA": -1.769, "PBE0": -0.803, "ωB97M-V": -1.048, "Hartree–Fock": 0.673, "MP2": -0.905, "CCSD(T)": -1.163, "ZBL": 1.611, "Kr–C": 1.371, "Molière": 1.698}], "closest_approach": {"about": "The turning point of a head-on collision with that energy in the centre-of-mass frame, by interpolating each method's energies.", "values": [{"energy_eV": 1, "distance_Å": {"r²SCAN": 1.613, "LDA": 1.476, "PBE0": 1.635, "ωB97M-V": 1.595, "Hartree–Fock": 1.903, "MP2": 1.608, "CCSD(T)": 1.598, "ZBL": 2.192, "Kr–C": 2.107, "Molière": 2.17}, "formulas'_errors_in_%_of_r²SCAN's_distance": {"ZBL": 35.9, "Kr–C": 30.6, "Molière": 34.5}, "of_the_methods_but_Hartree–Fock": {"spread_in_%_of_r²SCAN's_distance": 9.9, "against_ZBL": "all stop the atoms closer together"}}, {"energy_eV": 3, "distance_Å": {"r²SCAN": 1.43, "LDA": 1.328, "PBE0": 1.437, "ωB97M-V": 1.407, "Hartree–Fock": 1.586, "MP2": 1.427, "CCSD(T)": 1.429, "ZBL": 1.765, "Kr–C": 1.739, "Molière": 1.82}, "formulas'_errors_in_%_of_r²SCAN's_distance": {"ZBL": 23.5, "Kr–C": 21.6, "Molière": 27.3}, "of_the_methods_but_Hartree–Fock": {"spread_in_%_of_r²SCAN's_distance": 7.6, "against_ZBL": "all stop the atoms closer together"}}, {"energy_eV": 10, "distance_Å": {"r²SCAN": 1.166, "LDA": 1.128, "PBE0": 1.166, "ωB97M-V": 1.157, "Hartree–Fock": 1.236, "MP2": 1.16, "CCSD(T)": 1.163, "ZBL": 1.358, "Kr–C": 1.358, "Molière": 1.45}, "formulas'_errors_in_%_of_r²SCAN's_distance": {"ZBL": 16.5, "Kr–C": 16.4, "Molière": 24.4}, "of_the_methods_but_Hartree–Fock": {"spread_in_%_of_r²SCAN's_distance": 3.2, "against_ZBL": "all stop the atoms closer together"}}, {"energy_eV": 30, "distance_Å": {"r²SCAN": 0.944, "LDA": 0.929, "PBE0": 0.943, "ωB97M-V": 0.942, "Hartree–Fock": 0.966, "MP2": 0.941, "CCSD(T)": 0.943, "ZBL": 1.035, "Kr–C": 1.04, "Molière": 1.129}, "formulas'_errors_in_%_of_r²SCAN's_distance": {"ZBL": 9.7, "Kr–C": 10.2, "Molière": 19.6}, "of_the_methods_but_Hartree–Fock": {"spread_in_%_of_r²SCAN's_distance": 1.6, "against_ZBL": "all stop the atoms closer together"}}, {"energy_eV": 100, "distance_Å": {"r²SCAN": 0.701, "LDA": 0.696, "PBE0": 0.701, "ωB97M-V": 0.7, "Hartree–Fock": 0.707, "MP2": 0.7, "CCSD(T)": 0.7, "ZBL": 0.734, "Kr–C": 0.739, "Molière": 0.803}, "formulas'_errors_in_%_of_r²SCAN's_distance": {"ZBL": 4.7, "Kr–C": 5.5, "Molière": 14.5}, "of_the_methods_but_Hartree–Fock": {"spread_in_%_of_r²SCAN's_distance": 0.7, "against_ZBL": "all stop the atoms closer together"}}, {"energy_eV": 300, "distance_Å": {"r²SCAN": 0.4985, "LDA": 0.497, "PBE0": 0.4984, "ωB97M-V": 0.4982, "Hartree–Fock": 0.5, "MP2": 0.498, "CCSD(T)": 0.4982, "ZBL": 0.509, "Kr–C": 0.514, "Molière": 0.542}, "formulas'_errors_in_%_of_r²SCAN's_distance": {"ZBL": 2.2, "Kr–C": 3.1, "Molière": 8.7}, "of_the_methods_but_Hartree–Fock": {"spread_in_%_of_r²SCAN's_distance": 0.3, "against_ZBL": "all stop the atoms closer together"}}, {"energy_eV": 1000, "distance_Å": {"r²SCAN": 0.3198, "LDA": 0.3193, "PBE0": 0.3198, "ωB97M-V": 0.3198, "Hartree–Fock": 0.3205, "MP2": 0.3198, "CCSD(T)": 0.3199, "ZBL": 0.3188, "Kr–C": 0.3195, "Molière": 0.3208}, "formulas'_errors_in_%_of_r²SCAN's_distance": {"ZBL": -0.3, "Kr–C": -0.1, "Molière": 0.3}, "of_the_methods_but_Hartree–Fock": {"spread_in_%_of_r²SCAN's_distance": 0.2, "against_ZBL": "all stop the atoms farther apart"}}, {"energy_eV": 3000, "distance_Å": {"r²SCAN": 0.1861, "LDA": 0.186, "PBE0": 0.1861, "ωB97M-V": 0.1861, "Hartree–Fock": 0.1862, "MP2": 0.1861, "CCSD(T)": 0.1861, "ZBL": 0.1905, "Kr–C": 0.1891, "Molière": 0.1853}, "formulas'_errors_in_%_of_r²SCAN's_distance": {"ZBL": 2.3, "Kr–C": 1.6, "Molière": -0.4}, "of_the_methods_but_Hartree–Fock": {"spread_in_%_of_r²SCAN's_distance": 0.1, "against_ZBL": "all stop the atoms closer together"}}]}, "momentum_transfer_cross_section": {"about": "The classical scattering integral of 1 − cos θ over the impact area, at that energy in the centre-of-mass frame, by our own quadrature. A calculated curve counts only where it's positive, so the pair's attraction is left out. The nuclear stopping is the energy that the moving atom loses to one at rest, integrated over the impact area, and so is that area times half its loss in a head-on collision. It's for the elements' mean masses, and leaves out electronic stopping.", "values": [{"energy_eV": 100, "area_Å²": {"r²SCAN": 1.89, "LDA": 1.86, "PBE0": 1.89, "ωB97M-V": 1.89, "MP2": 1.88, "CCSD(T)": 1.89, "ZBL": 2.12, "Kr–C": 2.15, "Molière": 2.55}, "formulas'_errors_in_%_of_r²SCAN's_area": {"ZBL": 12.3, "Kr–C": 13.8, "Molière": 35.1}, "nuclear_stopping": {"Li on Ru": {"energy_in_the_laboratory_eV": 107, "eV_Å²": {"r²SCAN": 24.3, "ZBL": 27.3}}, "Ru on Li": {"energy_in_the_laboratory_eV": 1556, "eV_Å²": {"r²SCAN": 354.0, "ZBL": 397.0}}}}, {"energy_eV": 300, "area_Å²": {"r²SCAN": 1.01, "LDA": 1.0, "PBE0": 1.01, "ωB97M-V": 1.01, "MP2": 1.0, "CCSD(T)": 1.01, "ZBL": 1.07, "Kr–C": 1.09, "Molière": 1.25}, "formulas'_errors_in_%_of_r²SCAN's_area": {"ZBL": 6.3, "Kr–C": 8.1, "Molière": 24.5}, "nuclear_stopping": {"Li on Ru": {"energy_in_the_laboratory_eV": 321, "eV_Å²": {"r²SCAN": 38.8, "ZBL": 41.3}}, "Ru on Li": {"energy_in_the_laboratory_eV": 4669, "eV_Å²": {"r²SCAN": 565.0, "ZBL": 601.0}}}}, {"energy_eV": 1000, "area_Å²": {"r²SCAN": 0.444, "LDA": 0.443, "PBE0": 0.444, "ωB97M-V": 0.444, "MP2": 0.443, "CCSD(T)": 0.444, "ZBL": 0.448, "Kr–C": 0.453, "Molière": 0.479}, "formulas'_errors_in_%_of_r²SCAN's_area": {"ZBL": 0.8, "Kr–C": 2.1, "Molière": 8.0}, "nuclear_stopping": {"Li on Ru": {"energy_in_the_laboratory_eV": 1069, "eV_Å²": {"r²SCAN": 57.0, "ZBL": 57.5}}, "Ru on Li": {"energy_in_the_laboratory_eV": 15563, "eV_Å²": {"r²SCAN": 831.0, "ZBL": 838.0}}}}, {"energy_eV": 3000, "area_Å²": {"r²SCAN": 0.173, "LDA": 0.172, "PBE0": 0.173, "ωB97M-V": 0.173, "MP2": 0.173, "CCSD(T)": 0.173, "ZBL": 0.175, "Kr–C": 0.174, "Molière": 0.172}, "formulas'_errors_in_%_of_r²SCAN's_area": {"ZBL": 1.5, "Kr–C": 1.1, "Molière": -0.3}, "nuclear_stopping": {"Li on Ru": {"energy_in_the_laboratory_eV": 3206, "eV_Å²": {"r²SCAN": 66.5, "ZBL": 67.5}}, "Ru on Li": {"energy_in_the_laboratory_eV": 46690, "eV_Å²": {"r²SCAN": 969.0, "ZBL": 984.0}}}}]}, "electronic_states": {"about": "In r²SCAN. The screening is the energy as a share of the bare nuclei's repulsion. The spin is the excess of electrons with one spin over those with the other, or 2S. Where S² is well over S(S + 1), the determinant mixes several spin states, and its spin needn't be the true ground state's. Other methods' spins are given where their lowest configuration's differs. A dipole is positive if the second atom's end is. The next configuration's energy is over the lowest's, and is given only where one that was run lies within 1 eV. It has to differ in its numbers of σ, π, δ or φ electrons, or of doubly filled orbitals.", "values": [{"distance_Å": 0.1, "screening": 0.472, "electrons": "19 σ, 20 π, 8 δ", "spin": 1, "S²": 0.75, "highest_filled_level_eV": -4.58, "dipole_D": 0.91, "starts_tried": 6}, {"distance_Å": 0.125, "screening": 0.407, "electrons": "19 σ, 20 π, 8 δ", "spin": 1, "S²": 0.75, "highest_filled_level_eV": -4.66, "dipole_D": 0.93, "starts_tried": 7}, {"distance_Å": 0.15, "screening": 0.353, "electrons": "19 σ, 20 π, 8 δ", "spin": 1, "S²": 0.75, "highest_filled_level_eV": -4.74, "dipole_D": 0.93, "starts_tried": 7}, {"distance_Å": 0.2, "screening": 0.276, "electrons": "19 σ, 20 π, 8 δ", "spin": 1, "S²": 0.75, "highest_filled_level_eV": -4.82, "dipole_D": 0.95, "starts_tried": 7}, {"distance_Å": 0.25, "screening": 0.224, "electrons": "19 σ, 20 π, 8 δ", "spin": 1, "S²": 0.75, "highest_filled_level_eV": -4.88, "dipole_D": 1.04, "starts_tried": 7}, {"distance_Å": 0.3, "screening": 0.183, "electrons": "19 σ, 20 π, 8 δ", "spin": 1, "S²": 0.75, "highest_filled_level_eV": -4.76, "dipole_D": 1.16, "starts_tried": 10}, {"distance_Å": 0.35, "screening": 0.148, "electrons": "19 σ, 20 π, 8 δ", "spin": 1, "S²": 0.75, "highest_filled_level_eV": -4.15, "dipole_D": 1.23, "next_configuration_eV": 0.66, "starts_tried": 12}, {"distance_Å": 0.4, "screening": 0.119, "electrons": "19 σ, 20 π, 8 δ", "spin": 1, "S²": 0.75, "highest_filled_level_eV": -3.78, "dipole_D": 1.29, "next_configuration_eV": 0.1, "starts_tried": 14}, {"distance_Å": 0.45, "screening": 0.0962, "electrons": "20 σ, 20 π, 7 δ", "spin": 1, "S²": 0.75, "highest_filled_level_eV": -5.4, "dipole_D": 2.15, "next_configuration_eV": 0.36, "starts_tried": 8}, {"distance_Å": 0.5, "screening": 0.0782, "electrons": "20 σ, 20 π, 7 δ", "spin": 1, "S²": 0.75, "highest_filled_level_eV": -5.54, "dipole_D": 2.37, "next_configuration_eV": 0.75, "starts_tried": 7}, {"distance_Å": 0.6, "screening": 0.0531, "electrons": "20 σ, 20 π, 7 δ", "spin": 1, "S²": 0.75, "highest_filled_level_eV": -5.7, "dipole_D": 2.7, "starts_tried": 7}, {"distance_Å": 0.7, "screening": 0.037, "electrons": "20 σ, 20 π, 7 δ", "spin": 1, "S²": 0.75, "highest_filled_level_eV": -5.47, "dipole_D": 2.8, "starts_tried": 10}, {"distance_Å": 0.8, "screening": 0.0258, "electrons": "20 σ, 20 π, 7 δ", "spin": 1, "S²": 0.75, "highest_filled_level_eV": -5.27, "dipole_D": 2.69, "starts_tried": 12}, {"distance_Å": 0.9, "screening": 0.0177, "electrons": "20 σ, 20 π, 7 δ", "spin": 1, "S²": 0.76, "highest_filled_level_eV": -5.03, "dipole_D": 2.42, "starts_tried": 12}, {"distance_Å": 1.0, "screening": 0.0119, "electrons": "20 σ, 20 π, 7 δ", "spin": 1, "S²": 0.76, "highest_filled_level_eV": -4.76, "dipole_D": 2.06, "starts_tried": 14}, {"distance_Å": 1.1, "screening": 0.00799, "electrons": "20 σ, 20 π, 7 δ", "spin": 1, "S²": 0.77, "highest_filled_level_eV": -4.5, "dipole_D": 1.64, "starts_tried": 14}, {"distance_Å": 1.2, "screening": 0.00536, "electrons": "20 σ, 20 π, 7 δ", "spin": 1, "S²": 0.79, "highest_filled_level_eV": -4.24, "dipole_D": 1.21, "starts_tried": 15}, {"distance_Å": 1.3, "screening": 0.00367, "electrons": "20 σ, 20 π, 7 δ", "spin": 1, "S²": 0.92, "highest_filled_level_eV": -4.02, "dipole_D": 0.68, "spin_in_other_methods": {"Hartree–Fock": 3}, "next_configuration_eV": 0.53, "starts_tried": 16}, {"distance_Å": 1.4, "screening": 0.00255, "electrons": "20 σ, 20 π, 7 δ", "spin": 1, "S²": 1.27, "highest_filled_level_eV": -3.88, "dipole_D": -0.01, "spin_in_other_methods": {"Hartree–Fock": 3, "MP2": 3}, "next_configuration_eV": 0.11, "starts_tried": 20}, {"distance_Å": 1.5, "screening": 0.00164, "electrons": "20 σ, 20 π, 7 δ", "spin": 3, "S²": 3.75, "highest_filled_level_eV": -3.54, "dipole_D": -2.48, "next_configuration_eV": 0.16, "starts_tried": 20}, {"distance_Å": 1.6, "screening": 0.000935, "electrons": "20 σ, 20 π, 7 δ", "spin": 3, "S²": 3.75, "highest_filled_level_eV": -3.35, "dipole_D": -2.41, "next_configuration_eV": 0.15, "starts_tried": 20}, {"distance_Å": 1.8, "screening": -0.000177, "electrons": "21 σ, 20 π, 6 δ", "spin": 3, "S²": 3.8, "highest_filled_level_eV": -4.07, "dipole_D": -2.98, "next_configuration_eV": 0.24, "starts_tried": 20}, {"distance_Å": 2.0, "screening": -0.00107, "electrons": "21 σ, 20 π, 6 δ", "spin": 3, "S²": 3.81, "highest_filled_level_eV": -4.04, "dipole_D": -3.25, "next_configuration_eV": 0.27, "starts_tried": 21}]}, "convergence_with_the_basis": [{"distance_Å": 0.2, "r²SCAN_eV": {"double_zeta": 2625.2, "triple_zeta": 2618.4, "quadruple_zeta": 2617.0}, "triple_over_quadruple_in_%": 0.1}, {"distance_Å": 0.5, "r²SCAN_eV": {"double_zeta": 298.3, "triple_zeta": 297.2, "quadruple_zeta": 297.0}, "triple_over_quadruple_in_%": 0.1}, {"distance_Å": 0.9, "r²SCAN_eV": {"double_zeta": 37.82, "triple_zeta": 37.35, "quadruple_zeta": 37.29}, "triple_over_quadruple_in_%": 0.2}, {"distance_Å": 1.4, "r²SCAN_eV": {"double_zeta": 3.583, "triple_zeta": 3.459, "quadruple_zeta": 3.455}, "triple_over_quadruple_in_%": 0.1}], "against_VASP": {"about": "How close VASP's PAW files can come. These are other runs than those above: r²SCAN without spin and with Fermi smearing of 0.3 eV, for the pair and its atoms, so that both codes treat spin and occupations alike. The values are free energies. VASP had its PBE-made files, a cubic box of 11 Å and the stated cutoff. Its error is against PySCF with all electrons, and includes those of its frozen cores, its overlapping spheres, its cutoff and its box, and that of PySCF's basis. The box's reached 3.5% in tests with Cs, at 3 eV. VASP's error is given as a percentage only where the all-electron repulsion is over 3 eV. A null is a run that didn't converge or finish, as VASP's may not where its spheres overlap far.", "values": [{"distance_Å": 0.6, "all_electrons_eV": 166.9, "VASP_eV": {"Li and Ru at 400 eV": 38.38, "Li_sv and Ru_pv at 500 eV": 99.71, "Li_AE_GW and Ru_sv_GW at 900 eV": 214.9}, "error_in_%": {"Li and Ru at 400 eV": -77.0, "Li_sv and Ru_pv at 500 eV": -40.3, "Li_AE_GW and Ru_sv_GW at 900 eV": 28.7}}, {"distance_Å": 0.7, "all_electrons_eV": 99.11, "VASP_eV": {"Li and Ru at 400 eV": 21.04, "Li_sv and Ru_pv at 500 eV": 12.54, "Li_AE_GW and Ru_sv_GW at 900 eV": 119.2}, "error_in_%": {"Li and Ru at 400 eV": -78.8, "Li_sv and Ru_pv at 500 eV": -87.4, "Li_AE_GW and Ru_sv_GW at 900 eV": 20.3}}, {"distance_Å": 0.8, "all_electrons_eV": 59.95, "VASP_eV": {"Li and Ru at 400 eV": 11.16, "Li_sv and Ru_pv at 500 eV": -34.31, "Li_AE_GW and Ru_sv_GW at 900 eV": 66.02}, "error_in_%": {"Li and Ru at 400 eV": -81.4, "Li_sv and Ru_pv at 500 eV": -157.2, "Li_AE_GW and Ru_sv_GW at 900 eV": 10.1}}, {"distance_Å": 0.9, "all_electrons_eV": 36.1, "VASP_eV": {"Li and Ru at 400 eV": 5.914, "Li_sv and Ru_pv at 500 eV": -43.51, "Li_AE_GW and Ru_sv_GW at 900 eV": 37.86}, "error_in_%": {"Li and Ru at 400 eV": -83.6, "Li_sv and Ru_pv at 500 eV": -220.5, "Li_AE_GW and Ru_sv_GW at 900 eV": 4.9}}, {"distance_Å": 1.0, "all_electrons_eV": 21.43, "VASP_eV": {"Li and Ru at 400 eV": 3.396, "Li_sv and Ru_pv at 500 eV": -28.14, "Li_AE_GW and Ru_sv_GW at 900 eV": 22.18}, "error_in_%": {"Li and Ru at 400 eV": -84.2, "Li_sv and Ru_pv at 500 eV": -231.3, "Li_AE_GW and Ru_sv_GW at 900 eV": 3.5}}, {"distance_Å": 1.1, "all_electrons_eV": 12.54, "VASP_eV": {"Li and Ru at 400 eV": 2.269, "Li_sv and Ru_pv at 500 eV": -9.185, "Li_AE_GW and Ru_sv_GW at 900 eV": 12.9}, "error_in_%": {"Li and Ru at 400 eV": -81.9, "Li_sv and Ru_pv at 500 eV": -173.2, "Li_AE_GW and Ru_sv_GW at 900 eV": 2.9}}, {"distance_Å": 1.2, "all_electrons_eV": 7.238, "VASP_eV": {"Li and Ru at 400 eV": 1.694, "Li_sv and Ru_pv at 500 eV": 2.051, "Li_AE_GW and Ru_sv_GW at 900 eV": 7.438}, "error_in_%": {"Li and Ru at 400 eV": -76.6, "Li_sv and Ru_pv at 500 eV": -71.7, "Li_AE_GW and Ru_sv_GW at 900 eV": 2.8}}, {"distance_Å": 1.3, "all_electrons_eV": 4.107, "VASP_eV": {"Li and Ru at 400 eV": 1.27, "Li_sv and Ru_pv at 500 eV": 3.754, "Li_AE_GW and Ru_sv_GW at 900 eV": 4.248}, "error_in_%": {"Li and Ru at 400 eV": -69.1, "Li_sv and Ru_pv at 500 eV": -8.6, "Li_AE_GW and Ru_sv_GW at 900 eV": 3.4}}, {"distance_Å": 1.4, "all_electrons_eV": 2.247, "VASP_eV": {"Li and Ru at 400 eV": 0.868, "Li_sv and Ru_pv at 500 eV": 2.465, "Li_AE_GW and Ru_sv_GW at 900 eV": 2.355}}, {"distance_Å": 1.5, "all_electrons_eV": 1.093, "VASP_eV": {"Li and Ru at 400 eV": 0.461, "Li_sv and Ru_pv at 500 eV": 1.361, "Li_AE_GW and Ru_sv_GW at 900 eV": 1.17}}, {"distance_Å": 1.6, "all_electrons_eV": 0.31, "VASP_eV": {"Li and Ru at 400 eV": 0.037, "Li_sv and Ru_pv at 500 eV": 0.484, "Li_AE_GW and Ru_sv_GW at 900 eV": 0.36}}, {"distance_Å": 1.8, "all_electrons_eV": -0.769, "VASP_eV": {"Li and Ru at 400 eV": -0.812, "Li_sv and Ru_pv at 500 eV": -0.728, "Li_AE_GW and Ru_sv_GW at 900 eV": -0.748}}]}, "run_times": ["a free atom's levels in PySCF, in r²SCAN and then Hartree–Fock, to choose its frozen core, 2 runs (1 atoms): 3 to 31 s each on 16 vCPUs (AMD EPYC).", "all-electron runs of a free atom in PySCF: a search of its configurations in r²SCAN, and then LDA, PBE0, ωB97M-V, Hartree–Fock, MP2 and CCSD(T), 2 runs (1 atoms): 7 to 191 s each on 16 vCPUs (AMD EPYC).", "all-electron runs of the pair at each distance in PySCF: a search of its configurations in r²SCAN, and then LDA, PBE0, ωB97M-V, Hartree–Fock, MP2 and CCSD(T) (2 atoms): 2,128 s on 32 vCPUs (AMD EPYC).", "a search of the pair's configurations, in all-electron Hartree–Fock in PySCF (2 atoms): 611 s on 16 vCPUs (AMD EPYC).", "all-electron runs of a free atom in PySCF, from each high-spin filling of its s and d orbitals: r²SCAN, LDA, PBE0, ωB97M-V, Hartree–Fock, MP2 and CCSD(T) (1 atoms): 542 s on 16 vCPUs (AMD EPYC).", "all-electron r²SCAN single points without spin in PySCF, of the pair and its atoms (2 atoms): 58 s on 16 vCPUs (AMD EPYC)."]}